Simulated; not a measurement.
{"title": "Selective deposition: binding and first reactions of benzaldehyde on amorphous Si₃N₄ with 4.3 NH₂ and 4.3 NH per nm²", "notation": "A star marks what is bound to the surface. ·H marks a molecule or ligand that has taken up a hydrogen.", "series": [{"series": "Selective deposition: benzaldehyde on each surface", "what_changes": "the surface"}, {"series": "Selective deposition: each inhibitor on amorphous Si₃N₄ with 4.3 NH₂ and 4.3 NH per nm²", "what_changes": "the inhibitor"}], "method": {"slab": "The slab was cut from a glass that learned NEP potentials quenched from the melt, and that r²SCAN+rVV10 relaxed to zero stress. Its lower part is held, and the cut bonds there are capped with H. The learned PET-MAD-S 1.6 annealed both the glass and the slab's top, and r²SCAN+rVV10 then chose among several forms. For this record DFT relaxed all but the 39 held atoms of the slab's 105 (Si₃₁N₄₆H₂₈), in a periodic cell of 10.73 by 10.87 Å at 87° (1.16 nm²) that is 30 Å high.", "dft": "Plane-wave PAW DFT, with a cutoff of 540 eV (around which the plane waves fade out), the Γ point alone, Gaussian smearing of 0.01 eV and a dipole correction. Each gas is one molecule in a box, at the same cutoff. Structures were converged on r²SCAN+rVV10's own forces, to 0.03 eV/Å unless a doubt says otherwise, by our optimiser, in which a learned potential only chooses the next point. Each energy is then a single point with a search for lower electronic states, magnetic ones included. The values in HSE06-D3(BJ), optB88-vdW, rev-vdW-DF2 and ωB97M-V are such single points on r²SCAN+rVV10's structures, and not those methods' own minima or saddles.", "search_for_poses": "Poses of the whole molecule were proposed by the learned potential PET-MAD-S 1.6.0 and another learned potential, from 240 starts and by brief heating. DFT relaxed 7 of the lowest. The bound state is the lowest that stayed whole, of those and of the reactions' own starts, and a lower one may exist.", "search_for_reactions": "The sorts of reaction were chosen by rule, from the molecule's groups and the face's sites. Each was searched with the potential PET-MAD (PET-MAD-S 1.6, learned from r²SCAN without spin), with D3(BJ) added, from many docked starts at a few sites of each kind and from the lowest poses, by climbing from half-made bonds and by driving them. A second search with a learned potential proposed further paths. DFT followed the likeliest paths of the likeliest sorts, going by their tops and by how firmly their products are held. A product is its own path's, and a lower one may lie at another site. A saddle has a negative curvature in DFT, and was followed down on both sides. No barrier was searched for between the gas, the bound state and a path's own start. A lower path, or another reaction altogether, may exist.", "warnings": "The optimiser's points go through the program's interface for dynamics, which can warn of a trajectory's energy whenever the search jumps to an unrelated structure. A real change of electronic state at a given structure shows against its single point, and is then listed as a doubt.", "states": "All of these are r²SCAN+rVV10's, unless a key names another method. An atom's number is its place in the cell, and a bonded neighbour is any atom within about 1.3 times the sum of the covalent radii, which at a saddle can be a mere contact. Energies count from the surface before the step, with any arriving gas far away. An imaginary wavenumber is from DFT's curvature along a direction that the optimiser's model gave, so its size is a lower limit. A slab's gap and edges are those of the whole thin slab at its k-points, surface states and underside included, so they aren't the material's own. Where a molecule has no bound empty level, its LUMO is a state of its box. The dipole is the whole cell's, and is positive where its positive end is on top. Lists of vibrations hold the other atoms still, and so can give a smaller imaginary one. Positions are those of the molecule and the atoms that hold it, with the vacuum along +z."}, "known_errors": ["This method's transition states missed our check against measurements: r²SCAN+rVV10 put 18 of 19, mostly of small molecules on silicon and metals, lower against the gas than experiments do, and was off by 0.38 eV on average (76% of their mean size, or 3.7 decades in a rate at 250 °C), and rev-vdW-DF2 by 0.30 eV (59%). A second check judged r²SCAN+rVV10's mean errors by pass marks that we fixed beforehand. Its measurements are mostly of small molecules, and its desorptions mostly of weakly bound ones, near 200 K. The 55 free-energy barriers to desorption from metals were 22% off, mostly too high, which passes, but is no better than guessing one value for all (rev-vdW-DF2 was 30% off, mostly too low, and misses). Without Au and Ag r²SCAN+rVV10's error is 32%, which would miss. The 31 on bare oxides and graphite were 18% off, which passes (rev-vdW-DF2 was 29% off, and misses). The 20 prefactors of desorption were 1.5 decades off, mostly too high, which only just passes, but is no better than guessing one value for all. The 16 free-energy barriers to a first reaction on metals were 26% off, mostly too low, which misses (rev-vdW-DF2 was 26% off, mostly too low, and misses). The 14 free-energy barriers to a layer's decomposition on metals were 51% off, mostly too high, which misses, and is no better than guessing one value for all (rev-vdW-DF2 was 50% off, and misses). The worst was four times too high, in a perfect layer that left its fragments no free site, and 3 more layers gave no value. The 10 chances that a precursor reacts at a collision were 4.2 decades off, too high in 8, which misses, and is no better than guessing one value for all (rev-vdW-DF2 was 4.0 decades off, too high in 8, and misses). About half of those references are our estimates from the dose that saturates a face, whereas the calculation is for its best site. The 12 chances that H₂ or CH₄ reacts at a collision with a metal were 1.6 decades off, too high in 12, which passes (rev-vdW-DF2 was 1.0 decades off, too high in 10, and passes). The 43 full layers' densities were 27% off, which misses. On metals the outcome was right for 42 of 43 molecules that react on heating, and 18 of 27 that leave whole, which misses. Another 5 of its slowest cases hadn't ended. No rate was checked for a precursor of Mo, Ru or Hf, on a native oxide, or for any precursor on a layer.", "In r²SCAN+rVV10, 39 bound states moved by 0.02 eV on average (1% of the binding), and by 0.2 eV at most. The tops of 34 fastest reactions moved by 0.11 eV (11% of the barrier): four were lower by 0.1 to 0.5 eV, and three were higher, the worst by 0.8 and 1.2 eV. Once a slower reaction's top fell by 0.5 eV, which made it the fastest. Both searches share their potentials and their rules for sites, so they can miss the same path.", "Outside the rates, energies are electronic ones, extrapolated to no smearing, with no zero-point, thermal or entropy terms and no spin–orbit coupling. They hold for this slab and coverage, and the slab's size wasn't varied for this case.", "The face is one ideal slab, without steps, defects or impurities other than any that its description names, and it carries one such molecule in each cell.", "These are calculated steps on ideal slabs, and no forecast of whether or where a film grows, even where the methods agree. A rule that we built on such steps called 22 of 50 published cases of selective deposition rightly (44%), where always saying “no selectivity” gets 25.", "The Si₃N₄ slab isn't in its lowest form. The values here count from the slab as it was prepared, unless they say otherwise."], "doubts": ["This is one patch of 1.2 nm² of one glass, whose sites differ from each other and from other patches'. Its top has tetrahedra that share an edge, which may be unusually reactive."], "binding": {"value": {"quantity": "adsorption energy, which is negative where it binds. With its sign turned it's the barrier to desorption, if none lies in the way of adsorption", "eV": {"r²SCAN+rVV10": -0.83, "HSE06-D3(BJ)": -0.89, "optB88-vdW": -0.89, "rev-vdW-DF2": -0.73, "ωB97M-V": -0.85}, "agreement": "The slab's 5 methods with dispersion agree on the sign, and span 0.16 eV, or 19% of r²SCAN+rVV10's value."}, "relaxed_poses_above_the_lowest_in_r²SCAN+rVV10_eV": "0.00 (it reacted), 0.08 (it reacted), 0.55, 0.56, 0.61, 0.71, 0.71. These are the relaxations' own energies, before any search for a lower magnetic state.", "held_by": "1 hydrogen bond between its O and the face's H", "shortest_distances_Å": {"its O to the face's H": 2.09}, "states": {"the surface alone": {"bonded_neighbours_Å": {"H95": "N94 1.01", "N97": "H98 1.01, H99 1.01, Si63 1.72"}, "bader_charges_e": {"H95": 0.39, "N97": -1.57}, "gap_eV": {"r²SCAN+rVV10": 3.77, "HSE06-D3(BJ)": 4.4}, "band_edges_from_the_vacuum_eV": {"r²SCAN+rVV10": {"highest_filled": -4.53, "lowest_empty": -0.76}, "HSE06-D3(BJ)": {"highest_filled": -5.15, "lowest_empty": -0.75}}, "dipole_e_Å": 0.48}, "the free molecule": {"bonded_neighbours_Å": {"O106": "C107 1.21", "C107": "H114 1.11, O106 1.21, C108 1.47"}, "bader_charges_e": {"O106": -1.16, "C107": 1.07}, "homo_lumo_gap_eV": {"r²SCAN+rVV10": 3.49, "HSE06-D3(BJ)": 4.82}}, "the bound molecule": {"bonded_neighbours_Å": {"H95": "N94 1.01", "N97": "H98 1.01, H99 1.01, Si63 1.73", "O106": "C107 1.22", "C107": "H114 1.11, O106 1.22, C108 1.47"}, "bader_charges_e": {"H95": 0.45, "N97": -1.54, "O106": -1.2, "C107": 1.05, "sum over the atoms from the gas": -0.05}, "gap_eV": {"r²SCAN+rVV10": 2.43, "HSE06-D3(BJ)": 3.46}, "dipole_e_Å": 0.35}}, "vibrations": {"method": "r²SCAN+rVV10, harmonic, with imaginary wavenumbers written as negative", "moving_atoms": "C7H7O", "zero_point_energy_less_the_reactants_eV": 0.04, "wavenumbers_per_cm": [3379, 3180, 3171, 3165, 3159, 3148, 2910, 1717, 1632, 1616, 1520, 1483, 1419, 1372, 1338, 1231, 1220, 1189, 1181, 1100, 1044, 1024, 1020, 1005, 1002, 942, 873, 851, 769, 712, 668, 628, 622, 472, 447, 419, 305, 237, 163, 90, 79, 65, 44, 37, 23]}, "positions_Å": "Si63 1.46 4.26 12.38; N94 6.21 2.77 13.87; H95 5.36 2.76 14.43; N97 1.56 4.99 13.94; H98 1.23 5.94 14.02; H99 1.25 4.43 14.72; O106 3.93 3.65 15.67; C107 3.96 4.80 15.28; C108 3.60 5.97 16.09; C109 3.17 5.83 17.42; C110 2.85 6.95 18.16; C111 2.96 8.22 17.59; C112 3.39 8.37 16.27; C113 3.71 7.24 15.53; H114 4.35 5.06 14.27; H115 3.10 4.83 17.84; H116 2.51 6.85 19.18; H117 2.71 9.10 18.17; H118 3.47 9.35 15.82; H119 4.02 7.33 14.49"}, "reactions": [{"sort": "a reaction in which the face's Si–N bond parts", "equation": "benzaldehyde → C₇H₆O*, with new covalent bonds", "reacting_bonds": {"where_the_path's_search_began": "as in a pose that reacted while it was relaxed", "bonds_to_form": ["O106–Si64", "C107–N100"], "bonds_to_break": ["Si64–N100"]}, "outcome": "One saddle was found on the path. The product has a lower form, which a learned potential found and DFT relaxed, and the way to it wasn't calculated. The reaction energy is that form's.", "values": [{"quantity": "barrier, from the bound molecule to the highest saddle", "eV": {"r²SCAN+rVV10": 1.16, "HSE06-D3(BJ)": 1.21, "optB88-vdW": 1.23, "rev-vdW-DF2": 1.11, "ωB97M-V": 1.21}, "agreement": "The slab's 5 methods with dispersion span 0.12 eV, or 10% of r²SCAN+rVV10's value."}, {"quantity": "energy of the highest saddle, from the reactants apart", "eV": {"r²SCAN+rVV10": 0.33, "HSE06-D3(BJ)": 0.32, "optB88-vdW": 0.34, "rev-vdW-DF2": 0.38, "ωB97M-V": 0.36}, "agreement": "The slab's 5 methods with dispersion agree on the sign, and span 0.06 eV, or 18% of r²SCAN+rVV10's value."}, {"quantity": "reaction energy with all the products on the surface, from the reactants apart", "eV": {"r²SCAN+rVV10": -1.45, "HSE06-D3(BJ)": -1.54, "optB88-vdW": -1.35, "rev-vdW-DF2": -1.25, "ωB97M-V": -1.54}, "agreement": "The slab's 5 methods with dispersion agree on the sign, and span 0.29 eV, or 20% of r²SCAN+rVV10's value."}], "notes": ["Where two minima follow each other on the path, the saddle between them wasn't located. They can differ in conformation or in bonding."], "states": [{"state": "the path's start", "is": "a minimum", "energy_eV": -0.56, "lengths_Å": {"O106–Si64": 3.71, "C107–N100": 3.53, "Si64–N100": 1.74}}, {"state": "intermediate 1", "is": "a minimum", "energy_eV": -0.59, "lengths_Å": {"O106–Si64": 4.09, "C107–N100": 2.97, "Si64–N100": 1.72}, "bonded_neighbours_Å": {"Si64": "N65 1.69, N43 1.71, N55 1.72, N100 1.72", "N100": "H102 1.01, H101 1.01, Si64 1.72", "O106": "C107 1.21", "C107": "H114 1.11, O106 1.21, C108 1.48"}, "bader_charges_e": {"Si64": 3.23, "N100": -1.56, "O106": -1.19, "C107": 1.07, "sum over the atoms from the gas": -0.03}, "gap_eV": {"r²SCAN+rVV10": 2.15, "HSE06-D3(BJ)": 3.16}, "dipole_e_Å": 0.36}, {"state": "the saddle", "is": "a saddle", "energy_eV": 0.33, "lengths_Å": {"O106–Si64": 2.38, "C107–N100": 1.65, "Si64–N100": 1.84}, "angles_deg": {"N100–Si64–O106": 66, "Si64–N100–C107": 99}, "imaginary_wavenumber_per_cm": 171, "bonded_neighbours_Å": {"Si64": "N65 1.69, N55 1.70, N43 1.73, N100 1.84", "N100": "H102 1.02, H101 1.02, C107 1.65, Si64 1.84", "O106": "C107 1.30", "C107": "H114 1.12, O106 1.30, C108 1.52, N100 1.65"}, "bader_charges_e": {"Si64": 3.21, "N100": -1.33, "O106": -1.3, "C107": 1.01, "sum over the atoms from the gas": -0.35}, "gap_eV": {"r²SCAN+rVV10": 3.66, "HSE06-D3(BJ)": 4.56}, "dipole_e_Å": 0.29}, {"state": "the path's end", "is": "a minimum", "energy_eV": -1.09, "lengths_Å": {"O106–Si64": 1.65, "C107–N100": 1.42, "Si64–N100": 3.2}, "bonded_neighbours_Å": {"Si64": "O106 1.65, N65 1.69, N43 1.70, N55 1.71", "N100": "H102 1.01, H101 1.01, C107 1.42", "O106": "C107 1.44, Si64 1.65", "C107": "H114 1.10, N100 1.42, O106 1.44, C108 1.52"}, "bader_charges_e": {"Si64": 3.26, "N100": -1.16, "O106": -1.42, "C107": 0.93, "sum over the atoms from the gas": -0.49}, "gap_eV": {"r²SCAN+rVV10": 3.35, "HSE06-D3(BJ)": 4.21}, "dipole_e_Å": 0.51}, {"state": "the settled product", "bonded_neighbours_Å": {"Si64": "O106 1.67, N43 1.68, N65 1.68, N55 1.70", "N100": "H102 1.02, H101 1.02, C107 1.47, Si52 2.14", "O106": "C107 1.41, Si64 1.67", "C107": "H114 1.10, O106 1.41, N100 1.47, C108 1.51"}, "bader_charges_e": {"Si64": 3.26, "N100": -1.15, "O106": -1.4, "C107": 0.88}, "gap_eV": {"r²SCAN+rVV10": 3.03, "HSE06-D3(BJ)": 3.97}, "dipole_e_Å": 0.64}], "vibrations_at_its_top": {"method": "r²SCAN+rVV10, harmonic, with imaginary wavenumbers written as negative", "moving_atoms": "C7H8NOSi", "zero_point_energy_less_the_reactants_eV": 0.08, "wavenumbers_per_cm": [3446, 3368, 3181, 3170, 3161, 3151, 3128, 2764, 1635, 1625, 1584, 1517, 1484, 1410, 1367, 1327, 1299, 1290, 1202, 1181, 1177, 1107, 1090, 1046, 1035, 1020, 1009, 992, 940, 869, 864, 801, 763, 720, 712, 665, 642, 631, 579, 526, 519, 449, 413, 382, 358, 250, 201, 189, 131, 93, 33, 28, 14, -135]}, "positions_Å": {"the saddle": "N43 6.99 7.62 11.14; N55 8.94 8.85 12.32; Si64 7.98 7.46 12.54; N65 8.62 5.91 12.38; N100 6.83 7.26 13.97; H101 6.17 6.50 13.80; H102 6.27 8.08 14.20; O106 9.05 7.45 14.67; C107 7.95 6.96 15.15; C108 7.39 7.58 16.41; C109 7.94 8.76 16.90; C110 7.41 9.36 18.04; C111 6.32 8.79 18.68; C112 5.77 7.61 18.20; C113 6.30 7.01 17.07; H114 7.87 5.85 15.22; H115 8.80 9.17 16.38; H116 7.85 10.27 18.42; H117 5.91 9.26 19.57; H118 4.92 7.16 18.71; H119 5.87 6.08 16.69", "the settled product": "N43 7.06 7.57 11.10; Si52 4.74 7.89 11.82; N55 8.95 8.89 12.40; Si64 7.95 7.51 12.52; N65 8.76 6.03 12.54; N100 4.86 6.96 13.74; H101 4.17 6.21 13.68; H102 4.50 7.62 14.43; O106 7.09 7.53 13.95; C107 6.18 6.47 14.15; C108 6.23 5.96 15.57; C109 7.37 6.16 16.34; C110 7.46 5.63 17.62; C111 6.40 4.89 18.14; C112 5.26 4.68 17.37; C113 5.18 5.21 16.09; H114 6.39 5.63 13.47; H115 8.19 6.75 15.93; H116 8.35 5.80 18.22; H117 6.47 4.47 19.14; H118 4.44 4.11 17.77; H119 4.28 5.04 15.50"}}, {"sort": "addition of the face's N–H across its C=O bond", "equation": "N–H* + benzaldehyde → N–(benzaldehyde·H)*", "reacting_bonds": {"where_the_path's_search_began": "at an NH₂ bonded to one Si, with the proton of a neighbour, an NH₂ bonded to one Si", "bonds_to_form": ["H104–O106", "C107–N97"], "bonds_to_break": ["N103–H104"], "pairs_that_the_search_drew_together": ["H99–N103"], "bonds_free_to_break_or_stay": ["N97–H99"]}, "outcome": "One saddle was found on the path.", "values": [{"quantity": "barrier, from the bound molecule to the highest saddle", "eV": {"HSE06-D3(BJ)": 0.96, "optB88-vdW": 1.1, "rev-vdW-DF2": 0.97, "ωB97M-V": 1.13}}, {"quantity": "energy of the highest saddle, from the reactants apart", "eV": {"HSE06-D3(BJ)": 0.08, "optB88-vdW": 0.21, "rev-vdW-DF2": 0.24, "ωB97M-V": 0.28}}, {"quantity": "reaction energy with all the products on the surface, from the reactants apart", "eV": {"r²SCAN+rVV10": -1.02, "HSE06-D3(BJ)": -1.2, "optB88-vdW": -0.97, "rev-vdW-DF2": -0.88, "ωB97M-V": -1.11}, "agreement": "The slab's 5 methods with dispersion agree on the sign, and span 0.32 eV, or 31% of r²SCAN+rVV10's value."}], "states": [{"state": "the saddle", "is": "a saddle", "lengths_Å": {"H104–O106": 1.05, "C107–N97": 1.54, "N103–H104": 1.58, "H99–N103": 1.77, "N97–H99": 1.07}, "angles_deg": {"N103–H104–O106": 167, "H99–N97–C107": 104}, "imaginary_wavenumber_per_cm": 60, "bonded_neighbours_Å": {"N97": "H98 1.02, H99 1.07, C107 1.54, Si63 1.86", "H99": "N97 1.07", "N103": "H105 1.01, Si71 1.68", "H104": "O106 1.05", "O106": "H104 1.05, C107 1.38", "C107": "H114 1.10, O106 1.38, C108 1.51, N97 1.54"}, "bader_charges_e": {"N97": -1.36, "H99": 0.49, "N103": -1.77, "H104": 0.61, "O106": -1.21, "C107": 0.9, "sum over the atoms from the gas": -0.29}, "gap_eV": {"r²SCAN+rVV10": 3.76, "HSE06-D3(BJ)": 4.74}, "dipole_e_Å": 0.08}, {"state": "the path's end", "is": "a minimum", "energy_eV": -1.02, "lengths_Å": {"H104–O106": 0.98, "C107–N97": 1.46, "N103–H104": 1.85, "H99–N103": 1.01, "N97–H99": 3.62}, "bonded_neighbours_Å": {"N97": "H98 1.01, C107 1.46, Si63 1.73", "H99": "N103 1.01", "N103": "H99 1.01, H105 1.01, Si71 1.73", "H104": "O106 0.98", "O106": "H104 0.98, C107 1.41", "C107": "H114 1.10, O106 1.41, N97 1.46, C108 1.51"}, "bader_charges_e": {"N97": -1.54, "H99": 0.38, "N103": -1.55, "H104": 0.6, "O106": -1.18, "C107": 0.94, "sum over the atoms from the gas": -0.29}, "gap_eV": {"r²SCAN+rVV10": 3.95, "HSE06-D3(BJ)": 4.78}, "dipole_e_Å": -0.02}]}, {"sort": "condensation with the face's NH₂ to an imine", "equation": "NH₂* + benzaldehyde → N=C₇H₆* + H₂O", "reacting_bonds": {"where_the_path's_search_began": "at an NH₂ bonded to one Si", "bonds_to_form": ["C107–N100", "H101–O106", "H102–O106"], "bonds_to_break": ["N100–H101", "N100–H102", "C107–O106"]}, "outcome": "Two saddles were found on the path.", "doubts": ["Some of these results are doubtful; see the notes after them."], "values": [{"quantity": "barrier, from the bound molecule to the highest saddle", "eV": {"r²SCAN+rVV10": 1.62, "HSE06-D3(BJ)": 1.73, "optB88-vdW": 1.64, "rev-vdW-DF2": 1.54, "ωB97M-V": 1.76}, "agreement": "The slab's 5 methods with dispersion span 0.22 eV, or 14% of r²SCAN+rVV10's value."}, {"quantity": "energy of the highest saddle, from the reactants apart", "eV": {"r²SCAN+rVV10": 0.79, "HSE06-D3(BJ)": 0.84, "optB88-vdW": 0.75, "rev-vdW-DF2": 0.82, "ωB97M-V": 0.91}, "agreement": "The slab's 5 methods with dispersion agree on the sign, and span 0.16 eV, or 20% of r²SCAN+rVV10's value."}, {"quantity": "reaction energy with all the products on the surface, from the reactants apart", "eV": {"r²SCAN+rVV10": -0.74, "HSE06-D3(BJ)": -0.85, "optB88-vdW": -0.84, "rev-vdW-DF2": -0.69, "ωB97M-V": -0.77}, "agreement": "The slab's 5 methods with dispersion agree on the sign, and span 0.16 eV, or 22% of r²SCAN+rVV10's value."}, {"quantity": "reaction energy with the by-product in the gas, from the reactants apart", "eV": {"r²SCAN+rVV10": -0.1, "HSE06-D3(BJ)": -0.23, "rev-vdW-DF2": -0.09, "ωB97M-V": -0.18}}, {"quantity": "desorption energy of the by-product, which includes the surface's relaxation afterwards, with no barrier searched for", "eV": {"r²SCAN+rVV10": 0.64, "HSE06-D3(BJ)": 0.62, "optB88-vdW": 0.64, "rev-vdW-DF2": 0.6, "ωB97M-V": 0.59}, "agreement": "The slab's 5 methods with dispersion agree on the sign, and span 0.05 eV, or 8% of r²SCAN+rVV10's value."}], "notes": ["Where two minima follow each other on the path, the saddle between them wasn't located. They can differ in conformation or in bonding."], "states": [{"state": "saddle 2", "is": "a saddle", "energy_eV": 0.79, "lengths_Å": {"C107–N100": 1.29, "H101–O106": 0.96, "H102–O106": 2.83, "N100–H101": 3.6, "N100–H102": 1.02}, "angles_deg": {"H101–N100–C107": 80, "H102–N100–C107": 116, "O106–C107–N100": 76, "N100–H101–O106": 18, "C107–O106–H101": 158, "N100–H102–O106": 72, "C107–O106–H102": 41}, "imaginary_wavenumber_per_cm": 64, "bonded_neighbours_Å": {"N100": "H102 1.02, C107 1.29, Si64 1.83", "H101": "O106 0.96", "H102": "N100 1.02", "O106": "H101 0.96", "C107": "H114 1.09, N100 1.29, C108 1.44"}, "bader_charges_e": {"N100": -1.5, "H102": 0.42, "O106": -1.24, "C107": 0.71}, "gap_eV": {"r²SCAN+rVV10": 1.65, "HSE06-D3(BJ)": 2.63}, "dipole_e_Å": 0.48}, {"state": "the path's end", "is": "a minimum", "energy_eV": -0.74, "lengths_Å": {"C107–N100": 1.28, "H101–O106": 0.97, "H102–O106": 0.98, "N100–H101": 3.31, "N100–H102": 1.98, "C107–O106": 3.97}, "bonded_neighbours_Å": {"N100": "C107 1.28, Si64 1.75", "H101": "O106 0.97", "H102": "O106 0.98", "O106": "H101 0.97, H102 0.98", "C107": "H114 1.10, N100 1.28, C108 1.46"}, "bader_charges_e": {"N100": -1.68, "H101": 0.58, "H102": 0.6, "O106": -1.21, "C107": 0.76}, "gap_eV": {"r²SCAN+rVV10": 2.21, "HSE06-D3(BJ)": 3.23}, "dipole_e_Å": 0.31}, {"state": "the surface after the step", "is": "a minimum", "lengths_Å": {"C107–N100": 1.27}, "bonded_neighbours_Å": {"N100": "C107 1.27, Si64 1.74", "C107": "H114 1.10, N100 1.27, C108 1.47"}, "bader_charges_e": {"N100": -1.68, "C107": 0.78}, "gap_eV": {"r²SCAN+rVV10": 2.3, "HSE06-D3(BJ)": 3.31}, "band_edges_from_the_vacuum_eV": {"r²SCAN+rVV10": {"highest_filled": -4.57, "lowest_empty": -2.27}, "HSE06-D3(BJ)": {"highest_filled": -5.2, "lowest_empty": -1.89}}, "dipole_e_Å": 0.47}], "notes_on_the_results": {"doubts": ["At saddle 2 none of the step's own bonds is clearly forming or breaking: each is either well beyond a bond's length or little changed by the unstable mode, in which H114 moves most. So it's either a very loose saddle or that of another motion on the way, such as a group's turning. Values that rest on it are this path's, and a better path may lie lower."]}}], "rates": {"about": "Rates are by transition-state theory, from each named method's energies on r²SCAN+rVV10's structures, with a value for each temperature. The spread is the range of the methods' logarithms. rev-vdW-DF2 and optB88-vdW are close kin, so their agreement shows little. Gases are ideal, with their translation, rigid rotation, symmetry number and spin. Calculated vibrations are r²SCAN+rVV10's harmonic ones, of the whole molecule and of the surface's light atoms that it engages. A small imaginary one counts as real, and any under 50 cm⁻¹ is raised to that. Estimated vibrations come from a rule of ours, which turns a gas's rigid motions into soft vibrations and is fitted to calculated ones, so their prefactors are only typical ones. On 919 calculated states, most of them outside that fit, it misses the free energy's thermal part by 12% on average (about 13-fold in a rate at 280 °C), and by far more with bulky ligands, so it's shifted to match a like calculated state where there is one. Every site is taken to cover 0.2 nm², to match the calculated one, to ignore its neighbours and to trap each molecule that strikes it while it's empty. Desorption follows from that by detailed balance. “At once” marks a constant over kT/h, about 10¹³ s⁻¹, where this theory fails and no spread is given. A reaction's rate is how fast an unreacted site is converted for good, if that were its only reaction. A product can fall back until its by-product leaves, or until a further step uses it up, which is assumed to take a second. Only the time that a site spends unreacted is counted, so a rate can exceed that step's. The rate includes the wait for a molecule, so it can't exceed the collisions, and methods that all reach that limit may still differ on the barrier. Tunnelling, other conformers and a weakly bound molecule's free gliding are left out, so the spread isn't the whole error. These are single steps on an ideal face, and not rates of growth.", "celsius": [150, 250, 350, 450], "gas_pressure_Pa": 10, "log10_collisions_with_a_site_per_second": [4.4, 4.3, 4.3, 4.3], "the_whole_molecule": {"vibrations": "calculated", "entropy_of_adsorption_J_per_mol_K_at_250_C_and_1_bar": -174, "desorption": {"log10_prefactor_per_second_at_250_C": 17.2, "arrhenius_activation_energy_eV_at_250_C": {"r²SCAN+rVV10": 0.71, "rev-vdW-DF2": 0.61, "optB88-vdW": 0.77, "HSE06-D3(BJ)": 0.77, "ωB97M-V": 0.73}, "log10_rate_constant_per_second": {"r²SCAN+rVV10": [8.7, 10.3, 11.4, 12.2], "rev-vdW-DF2": [9.9, 11.3, 12.3, 12.9], "optB88-vdW": [8.0, 9.8, 11.0, 11.8], "HSE06-D3(BJ)": [8.0, 9.8, 11.0, 11.8], "ωB97M-V": [8.5, 10.2, 11.3, 12.1], "spread": [1.9, 1.5, 1.3, 1.1]}}, "log10_share_of_sites_taken_if_it_did_not_react": {"r²SCAN+rVV10": [-4.3, -6.0, -7.1, -7.9], "rev-vdW-DF2": [-5.5, -7.0, -7.9, -8.6], "optB88-vdW": [-3.6, -5.4, -6.6, -7.5], "HSE06-D3(BJ)": [-3.6, -5.4, -6.6, -7.5], "ωB97M-V": [-4.1, -5.8, -7.0, -7.8], "spread": [1.9, 1.6, 1.3, 1.1]}}, "reactions": [{"equation": "benzaldehyde → C₇H₆O*, with new covalent bonds", "note": "By r²SCAN+rVV10 at 450 °C its product mostly falls back, so its rate rests on the assumed further step, and would be higher if that is quicker.", "vibrations": "calculated", "over_its_transition_state_from_the_bound_molecule": {"log10_prefactor_per_second_at_250_C": 11.1, "arrhenius_activation_energy_eV_at_250_C": {"r²SCAN+rVV10": 1.17, "rev-vdW-DF2": 1.11, "optB88-vdW": 1.23, "HSE06-D3(BJ)": 1.21, "ωB97M-V": 1.21}, "log10_rate_constant_per_second": {"r²SCAN+rVV10": [-2.8, 2.9], "rev-vdW-DF2": [-2.2, 0.3, 2.1, 3.3], "optB88-vdW": [-3.6, -0.8, 1.1, 2.5], "HSE06-D3(BJ)": [-3.4, -0.6, 1.3, 2.6], "ωB97M-V": [-3.4, -0.6, 1.3, 2.6]}}, "log10_reverse_rate_constant_per_second": {"r²SCAN+rVV10": [-6.6, -0.1, 1.9], "rev-vdW-DF2": [-4.9, -1.3, 1.1, 2.9], "optB88-vdW": [0.7, 2.5], "HSE06-D3(BJ)": [-7.5, -3.4, -0.7, 1.3], "ωB97M-V": [-8.1, -3.9, -1.1]}, "log10_rate_of_first_reaching_its_product_per_site_per_second": {"r²SCAN+rVV10": [-7.1, -5.0], "rev-vdW-DF2": [-7.7, -6.6, -5.9, -5.3], "optB88-vdW": [-7.2, -6.2, -5.0], "HSE06-D3(BJ)": [-7.0, -5.4, -4.9], "ωB97M-V": [-7.4, -6.4, -5.7, -5.2]}, "log10_rate_per_site_per_second_if_it_were_the_only_reaction": {"r²SCAN+rVV10": [-7.1, -5.7, -6.8], "rev-vdW-DF2": [-7.7, -6.7, -7.0, -8.2], "optB88-vdW": [-7.2, -6.2, -6.3, -7.5], "HSE06-D3(BJ)": [-7.0, -6.2], "ωB97M-V": [-7.4, -6.4, -5.7, -6.2]}}, {"equation": "N–H* + benzaldehyde → N–(benzaldehyde·H)*", "note": "By r²SCAN+rVV10 at 250 °C its product mostly falls back, so its rate rests on the assumed further step, and would be higher if that is quicker.", "vibrations": "calculated", "over_its_transition_state_from_the_bound_molecule": {"log10_prefactor_per_second_at_250_C": 9.9, "arrhenius_activation_energy_eV_at_250_C": {"r²SCAN+rVV10": 0.98, "rev-vdW-DF2": 0.91, "HSE06-D3(BJ)": 0.91, "ωB97M-V": 1.07}, "log10_rate_constant_per_second": {"rev-vdW-DF2": [1.1, 2.5, 3.5], "optB88-vdW": [-2.5, -0.1, 1.5, 2.6], "HSE06-D3(BJ)": [-0.9, 1.2, 2.6, 3.6], "ωB97M-V": [-2.9, -0.4, 1.2, 2.4]}}, "log10_reverse_rate_constant_per_second": {"rev-vdW-DF2": [-0.4, 1.9, 3.5, 4.7], "optB88-vdW": [-1.1, 1.4, 4.3], "HSE06-D3(BJ)": [-2.3, 0.4, 2.2, 3.6], "ωB97M-V": [-3.7, -0.7, 1.3, 2.8]}, "log10_rate_of_first_reaching_its_product_per_site_per_second": {"rev-vdW-DF2": [-6.5, -5.8, -5.4], "optB88-vdW": [-5.2, -4.9], "HSE06-D3(BJ)": [-4.5, -4.3, -4.1, -3.9], "ωB97M-V": [-7.0, -6.2, -5.7, -5.4]}, "log10_rate_per_site_per_second_if_it_were_the_only_reaction": {"r²SCAN+rVV10": [-6.5, -7.8, -8.8], "rev-vdW-DF2": [-6.6, -7.8, -8.9, -9.8], "optB88-vdW": [-6.9, -8.2, -9.2], "HSE06-D3(BJ)": [-4.5, -6.3, -7.5], "ωB97M-V": [-7.0, -6.3, -7.1, -8.1]}}, {"equation": "NH₂* + benzaldehyde → N=C₇H₆* + H₂O", "vibrations": "calculated and estimated", "over_its_transition_state_from_the_bound_molecule": {"log10_prefactor_per_second_at_250_C": 9.9, "log10_rate_constant_per_second": {"r²SCAN+rVV10": [-8.8, -5.2, -2.8], "rev-vdW-DF2": [-7.8, -4.4, -2.1], "optB88-vdW": [-8.9, -5.3, -2.9, -1.1], "HSE06-D3(BJ)": [-10.1, -6.2, -3.6], "ωB97M-V": [-10.4, -6.5, -3.9]}}, "log10_rate_per_site_per_second_if_it_were_the_only_reaction": {"r²SCAN+rVV10": [-13.0, -11.2, -9.9, -8.9], "rev-vdW-DF2": [-13.3, -11.4, -10.1, -9.1], "optB88-vdW": [-12.5, -10.7, -9.5, -8.6], "HSE06-D3(BJ)": [-13.7, -11.7, -10.3, -9.3], "ωB97M-V": [-14.5, -12.3, -10.8, -9.8], "spread": [1.3, 1.2]}}]}, "run_times": ["placing of the adsorbate's starts, by geometry alone: 3 s on 4 vCPUs (AMD EPYC).", "relaxations with a learned potential, and not DFT, 2 runs (119 atoms): 2 to 47 s each on one shared H100.", "anneals by molecular dynamics, and relaxations with a learned potential, and not DFT, 4 runs (116 to 119 atoms): 17 to 71 s each on one shared H100.", "search for poses with the learned potential PET-MAD-S 1.6.0 and D3 (119 atoms): 1,743 s on 16 vCPUs (AMD EPYC).", "r²SCAN+rVV10 relaxation, with the learned potential PET-MAD choosing the steps, 15 runs (105 to 119 atoms): 36 to 146 s each on 16 vCPUs (AMD EPYC, Intel Xeon).", "r²SCAN+rVV10 single point, with a search for lower electronic states, 23 runs (105 to 119 atoms): 37 to 136 s each on 16 vCPUs (AMD EPYC, Intel Xeon).", "r²SCAN+rVV10 relaxation of a molecule in the DFT code, with the learned potential PET-MAD choosing the steps, 2 runs (3 to 14 atoms): 24 to 28 s each on 8 vCPUs (AMD EPYC).", "r²SCAN+rVV10 single point of a molecule in the DFT code, with a search for lower electronic states, 2 runs (3 to 14 atoms): 26 to 40 s each on 8 vCPUs (AMD EPYC, Intel Xeon).", "search for the step's paths with the learned potential PET-MAD and D3(BJ), 2 runs (119 atoms): 4,713 to 6,181 s each on 16 vCPUs (Intel Xeon).", "first guesses at the step's saddles with the learned potential PET-MAD and D3(BJ), 2 runs (119 atoms): 456 to 464 s each on 16 vCPUs (AMD EPYC, Intel Xeon).", "searches for saddles and their ends with a learned potential, and not DFT, 6 runs (119 atoms): 14 to 205 s each on one shared H100.", "turning groups about their bonds, with no energies, 2 runs: 2 to 3 s each on 4 vCPUs (AMD EPYC, Intel Xeon).", "checks of the proposed structures with the learned potential PET-MAD and D3(BJ), 2 runs (119 atoms): 298 to 838 s each on 8 vCPUs (AMD EPYC).", "r²SCAN+rVV10 search for saddles and their ends in the DFT code, with the learned potential PET-MAD choosing the steps, 3 runs (119 atoms): 1,845 to 2,058 s each on 16 vCPUs (AMD EPYC).", "rev-vdW-DF2 single point of a molecule in the DFT code, with a search for lower electronic states, 2 runs (3 to 14 atoms): 19 to 34 s each on 8 vCPUs (AMD EPYC, Intel Xeon).", "optB88-vdW single point of a molecule in the DFT code, with a search for lower electronic states, 2 runs (3 to 14 atoms): 20 to 40 s each on 8 vCPUs (AMD EPYC, Intel Xeon).", "HSE06-D3(BJ) single point of a molecule in the DFT code, with a search for lower electronic states, 2 runs (3 to 14 atoms): 18 to 36 s each on 8 vCPUs (AMD EPYC).", "ωB97M-V single point of a molecule in the DFT code, with a search for lower electronic states, 2 runs (3 to 14 atoms): 57 to 171 s each on 8 vCPUs (AMD EPYC).", "rev-vdW-DF2 single point, with a search for lower electronic states, 3 runs (105 to 119 atoms): 24 to 55 s each on 16 vCPUs (AMD EPYC).", "optB88-vdW single point, with a search for lower electronic states, 3 runs (105 to 119 atoms): 25 to 45 s each on 16 vCPUs (AMD EPYC).", "HSE06-D3(BJ) single point, with a search for lower electronic states, 3 runs (105 to 119 atoms): 14 to 17 s each on one H200.", "ωB97M-V single point, with a search for lower electronic states, 3 runs (105 to 119 atoms): 23 to 25 s each on one H200.", "rev-vdW-DF2 single points on 3 structures in the DFT code, with a search for lower electronic states, 2 runs (119 atoms): 159 to 166 s each on 16 vCPUs (AMD EPYC).", "optB88-vdW single points on 3 structures in the DFT code, with a search for lower electronic states, 2 runs (119 atoms): 146 to 148 s each on 16 vCPUs (AMD EPYC, Intel Xeon).", "HSE06-D3(BJ) single points on 3 structures in the DFT code, with a search for lower electronic states, 2 runs (119 atoms): 36 to 46 s each on one H200.", "ωB97M-V single points on 3 structures in the DFT code, with a search for lower electronic states, 2 runs (119 atoms): 76 to 87 s each on one H200.", "rev-vdW-DF2 single points on 5 structures in the DFT code, with a search for lower electronic states (119 atoms): 278 s on 16 vCPUs (Intel Xeon).", "optB88-vdW single points on 5 structures in the DFT code, with a search for lower electronic states (119 atoms): 237 s on 16 vCPUs (AMD EPYC).", "HSE06-D3(BJ) single points on 5 structures in the DFT code, with a search for lower electronic states (119 atoms): 85 s on one H200.", "ωB97M-V single points on 5 structures in the DFT code, with a search for lower electronic states (119 atoms): 139 s on one H200.", "r²SCAN+rVV10 force constants by finite differences in the DFT code, 13 runs (105 to 119 atoms): 58 to 1,982 s each on 16 vCPUs (AMD EPYC, Intel Xeon).", "r²SCAN+rVV10 force constants by finite differences in the DFT code (14 atoms): 543 s on 8 vCPUs (AMD EPYC)."]}